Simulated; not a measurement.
{"formula": "AgMnO3", "space_group": "Im-3", "property": "optical response and colour of a metal", "method": {"name": "r²SCAN+U (U = 1.7 eV on Mn)", "program": "dft", "known_error": "In our tests on 21 metals, its reflectance near 633 nm missed the measured one by 4 percentage points in the median, but by 19 to 28 in copper, TiN and AuAl₂, and in an earlier test by 38 in VN."}, "notes": ["The spectrum is that of independent particles, without local fields or spin–orbit coupling. The free electrons' damping isn't calculated, but taken as 0.1 eV. The transitions between bands are smeared by 0.1 eV, and their lifetimes, which would smooth peaks and dips, are left out.", "A reflectance is a flat surface's at normal incidence, and the colour is that of its mirror reflection in daylight. They and ε are means over polarisations. The film is free-standing and has that mean ε, and the sunlight is AM1.5G. The sphere is far smaller than the wavelength, and a value for a range is a mean over photon energy.", "r²SCAN+U puts the filled d bands of Ag too high, so any transitions from them begin too low, in a true metal by some tenths of an eV. These are the figures of the magnetic order that is given, and can change much with that order. The plasma energy and colour can be far off if the moments are false.", "The lowest plasmon is taken as the first energy at which ε₁ rises through zero with an ε₂ under 2, or under 5 if that zero is sharp.", "The remaining notes are on the crystal's structure and ground state.", "r²SCAN+U can choose the wrong magnetic order, or give one to a crystal that really has none."], "caution": "The crystal's structure or ground state is in some doubt; see the notes after the results.", "structure": {"cell": {"a": 7.454}, "sites": [["Ag", "2a", 0, 0, 0], ["Ag", "6b", 0, 0.5, 0.5], ["Mn", "8c", 0.25, 0.25, 0.25], ["O", "24g", 0, 0.1867, 0.3031]], "relaxed_in": "r²SCAN+U (U = 1.7 eV on Mn)", "starting_structure": "a calculated one from the Open Quantum Materials Database"}, "values": {"unscreened_plasma_energy_of_free_electrons_eV": 2.83, "lowest_plasmon_eV": null, "interband_onset_eV": null, "reflectance_percent": {"450 nm": 32, "550 nm": 29, "633 nm": 26, "650 nm": 26}, "permittivity_at_633_nm": {"ε1": 5.9, "ε2": 5.6}, "interband_ε2": {"0.5 eV": 8.4, "0.75 eV": 15, "1 eV": 8.5, "1.25 eV": 7.6, "1.5 eV": 5.4, "2 eV": 5.5, "3 eV": 7.1, "5 eV": 4.3}, "colour_CIELAB": {"L*": 61, "a*": -3, "b*": -4, "C*": 5}, "sunlight_absorbed_by_an_opaque_piece_percent": 66, "daylight_through_a_10_nm_film_percent": 52, "absorption_of_a_small_sphere_in_water_um2_per_um3": {"400 to 700 nm": 13, "700 to 1350 nm": 12}, "mean_interband_ε2_from_800_to_2500_nm": 9.2}, "ground_state": {"method": "r²SCAN+U", "program": "dft", "energy_above_hull_meV_per_atom": 66, "magnetic_order": "ferromagnetic"}, "notes_on_the_results": {"notes": ["The mean ε₁ first rises through zero at 1.08 eV, but with an ε₂ of 8.5 that is too damped to count as a plasmon. The mean ε has no plasmon up to 24 eV.", "Up to 8 eV, the mean ε₂ of the transitions between bands has local peaks of 15 at 0.8 eV and 10 at 3.5 eV. It is already over 1 at 0.3 eV, the lowest energy that is looked at, so no onset is given.", "Between 0.5 and 5 eV, a small sphere of it in water absorbs with its most prominent peak at 1.48 eV, where its cross-section for each volume is 14 μm² per μm³ and ε is 2.0 + 5.9i. By 5 eV that cross-section has risen further, to 74. The sphere's plasmon needs ε₁ near −3.5 and a small ε₂.", "The remaining notes are on the crystal's structure and ground state.", "Another structure of this formula, one from the Materials Project in space group R-3, lies 9 meV per atom below the crystal.", "The crystal comes out as a metal with its U, which suits insulators: a U favours moments, and an order of charges or orbitals that would open a gap can be missed."]}, "run_times": {"this_property": ["r²SCAN+U single point with independent-particle optics (20 atoms, 8×8×8 k-mesh, 204 bands, k·p interpolation between the k-points, spin-polarised): 59 s on 16 vCPUs (AMD EPYC)."]}}